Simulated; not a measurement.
{"formula": "Mg2GeO4", "space_group": "Pnma", "property": "point defect", "of": {"defect": "Al on Ge's site"}, "method": {"name": "HSE06 supercell at one k-point, with the atoms held where r²SCAN left them after a search in PBEsol, and corrected for its size", "program": "VASP 6.6.1, with our DFT code for the band gap and the permittivities, and pydefect 0.10.1 for the correction", "known_error": "Only two deep acceptors' levels were checked, which were 0.06 and 0.13 eV deeper than measured; it binds localised holes less deeply than our study in r²SCAN, by up to 2 eV in the widest gaps."}, "notes": ["Charges from +1 to −1 were calculated, in a supercell of 112 atoms whose images lie 11.5 Å apart. There, at one mean-value k-point, away from Γ, VASP relaxed nine defect structures with PBEsol, and then, with r²SCAN, the best at each charge that the defect held. A relaxation stops, often at its first step in the second functional, once it is predicted to gain under 4 meV more in the first or 8 meV in the second, and that gain is counted. One that runs out of steps may have up to 50 meV left. The size correction (after Kumagai and Oba) uses a static permittivity of 7.4 to 7.7 by axis.", "Only the nearest neighbours are listed, so longer bonds may be left out.", "The remaining notes are on the crystal's structure and ground state.", "A real form can lie above another if it is made at high pressure or temperature. DFT can also misrank two forms, as r²SCAN puts rutile above anatase, and hcp Co above bcc.", "The gap in r²SCAN is typically 20 to 30% too narrow, by our tests."], "caution": "Some of these results are doubtful; see the notes after them.", "structure": {"cell": {"a": 10.292, "b": 6.023, "c": 4.913}, "sites": [["Mg", "4a", 0, 0, 0], ["Mg", "4c", 0.2243, 0.25, 0.4928], ["Ge", "4c", 0.4053, 0.25, 0.9356], ["O", "4c", 0.06, 0.25, 0.7292], ["O", "4c", 0.4082, 0.25, 0.2883], ["O", "8d", 0.1647, 0.521, 0.2661]], "relaxed_in": "r²SCAN", "starting_structure": "a calculated one from the Materials Project"}, "values": {"host_band_gap_eV": 5.47, "stable_charges": [0, -1], "further_charges_may_be_stable": true, "transition_levels": [{"charges": "0/-1", "above_valence_band_eV": 1.24, "below_conduction_band_eV": 4.24}]}, "ground_state": {"method": "r²SCAN", "program": "our DFT code", "energy_above_hull_meV_per_atom": 18, "magnetic_order": "none"}, "notes_on_the_results": {"notes": ["VASP then ran HSE06 on two of the defect's structures and on the perfect cell, with the atoms held. Those are the states that were stable in r²SCAN or might become so, and the hybrid hasn't tested any other charge. The valence-band top is the perfect cell's highest level, moved by r²SCAN's step from its k-point to the true top, and the gap of 5.5 eV is HSE06's by our DFT code.", "As the Fermi level rises through the gap, the defect's charge goes from 0 to −1. (0/−1) lies 1.24 eV above the valence-band top and 4.24 eV below the conduction-band bottom. No positive state was found to be stable in the gap (but no starting structure put a second hole into the first one's distortion).", "Counting from the valence-band top, the study from r²SCAN's energies, in the same gap, has (0/−1) at 2.08 eV. That study's energy at a charge of 0 isn't plain r²SCAN's, whose self-interaction tends to spread a carrier. The trapped hole's energy is taken from its orbital, as calculated in the same structure without that carrier.", "At a charge of −1, it has 4 O at 1.73 to 1.78 Å, where Ge had 4 O at 1.73 to 1.79 Å. At a charge of 0, with one unpaired electron and 90% of the atoms' spin on two O, it has 4 O at 1.71 to 1.81 Å, where Ge had 4 O at 1.73 to 1.79 Å.", "With self-interaction taken out, the study in r²SCAN traps a hole 2.08 eV from the valence-band top, at a charge of 0. Methods can differ by half an eV or more on such a carrier, even on one structure.", "HSE06 often makes so wide a gap too narrow, by a few tenths of an eV or, in the widest, by over 2 eV, so levels may lie further from one edge or both than is given, and one just inside the true gap may be missed.", "The remaining notes are on the crystal's structure and ground state.", "The crystal lies 18 meV per atom above another structure of this formula, a measured one (COD 9010486) in space group Fd-3m."]}, "run_times": {"this_property": ["Our DFT code, r²SCAN single point (28 atoms, 36 k-points): 12 s on 4 vCPUs (AMD EPYC).", "Our DFT code, HSE06 single point (28 atoms, 16 k-points): 42 s on 16 vCPUs (AMD EPYC).", "Our DFT code, r²SCAN single point with band energies (28 atoms, 64 k-points, bands at 4 k-points): 22 s on 4 vCPUs (AMD EPYC).", "Our DFT code, r²SCAN DFPT Γ-point phonons, permittivity and Born charges with their ground state (28 atoms, 36 k-points, further k-points of its own for the field's response): 74 s on 16 vCPUs (AMD EPYC).", "pydefect, finite-size charge corrections, 18 runs: 2 to 4 s each on 4 vCPUs, summing to 52 s.", "Its runs, timed or not, include those on the perfect crystal, and the semilocal search for the defect's structures."]}}